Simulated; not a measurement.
{"material": "amorphous Si₉₃O₇ at 2.376 g/cm³", "family": "covalent amorphous films", "design": {"base": "Si", "second": "O", "second_percent": 7, "third": null, "third_percent": 0, "fourth": null, "fourth_percent": 0, "packing": 101}, "nominal_atomic_percent": {"O": 7.0, "Si": 93.0}, "method": "Learned potentials (NEPs) cooled 6 melts of about 100 atoms (starting temperature 1900 to 2200 K) at 3.3 to 14 K/ps, at the design's density. Of several coolings of each, the amorphous one of lowest energy was annealed by the learned potential PET-MAD. The amorphous ones were 6 from NEP89. r²SCAN+rVV10 then relaxed each glass's atoms at 0 K. Springs hindered gas molecules from forming while it was hot, and where there is Si they also hinder any O from bonding to C or H. The density is an input. So fast a quench leaves far more dangling bonds than a real film has, and the composition may really crystallise or unmix. VASP then calculated the cells in r²SCAN+rVV10 at one k-point, without spin. A learned potential proposes how the ions follow a strain or a field, and directions in which it slides are pinned. That can leave one cell's modulus a fifth too high. The moduli are Voigt's averages, an upper bound. Neighbours are counted within 0.4 Å of the sum of their covalent radii but not across four-membered rings, and their means are over the atoms other than hydrogen. The mean bond length averages each kind of bond's median, and leaves out bonds to hydrogen. The formation energy is from the elements' crystals and molecules, with no correction. The electrons' responses are plain r²SCAN's. The spectrum is of independent electrons on a finer mesh, with the empty bands raised by HSE06's shift. The index is at 633 nm, from ε∞ in a finite field, with that spectrum's dispersion.", "check_against_measurements": {"summary": "Against measurements on deposited films, at their measured densities, this method's mean error, and its root-mean-square error in a change, were: Young's modulus 15% high and 31% (9 cases, and 4 with no value); index 31% high and 76% (10 cases, and 7 with no value); dielectric constant κ 4% low and 23% (13 cases, and 1 with no value). Over amorphous materials of all sorts, they were 1% high and 2% for 50 bond lengths, and 1% high and 13% for 53 coordination numbers. The index did no better than predicting no change. No formation energy or thermal conductivity was compared.", "properties": {"Young's modulus": {"bar": "missed, with an error in a change of 31%, against a bar of 22% and 143% for predicting no change", "least_change_taken_as_resolved": "37%"}, "dielectric constant κ": {"bar": "missed, with an error in a change of 23%, against a bar of 15% and 40% for predicting no change", "least_change_taken_as_resolved": "27%"}, "mean bond length": {"bar": "missed, with an error in a change of 2.7% among films, against a bar of 2% and 22% for predicting no change", "least_change_taken_as_resolved": "4%"}, "mean coordination number": {"bar": "missed, with an error in a change of 13% (15% among films), against a bar of 10% and 69% for predicting no change", "least_change_taken_as_resolved": "17%"}}, "failed": {"refractive index": "an error in a change of 76%, against a bar of 3.5% and 18% for predicting no change"}}, "density_g_per_cm3": {"mean": 2.376, "standard_error": 0.0, "cells": 6}, "youngs_modulus_gpa": {"mean": 114.479, "standard_error": 1.283, "cells": 6}, "refractive_index": {"mean": 4.248, "standard_error": 0.043, "cells": 2}, "static_dielectric_constant": {"mean": 16.446, "standard_error": 1.998, "cells": 2}, "mean_coordination": {"mean": 3.843, "standard_error": 0.012, "cells": 6}, "mean_bond_length_angstrom": {"mean": 2.298, "standard_error": 0.003, "cells": 6}, "formation_energy_ev_per_atom": {"mean": -0.025, "standard_error": 0.007, "cells": 6}, "pressure_gpa": {"mean": 1.508, "standard_error": 0.268, "cells": 6}, "neighbours": {"O": {"Si": {"number": 2.0, "median_distance_angstrom": 1.639}}, "Si": {"O": {"number": 0.151, "median_distance_angstrom": 1.639}, "Si": {"number": 3.832, "median_distance_angstrom": 2.349}}}, "notes_on_the_results": {"remarks": ["Cell 1 gave no response to a field. Its ε∞ was very uneven or far too large, as a level in the gap can make it, and is left out.", "Cell 2 gave no response to a field. Its ε∞ was very uneven or far too large, as a level in the gap can make it, and is left out.", "HSE06's highest filled and lowest empty levels at Γ, which may be a defect's, lie 0.61, 0.48, 1.10, 0.73 eV apart in the cells. It puts the six levels on each side of the gap 0.35 eV further apart, on average, than r²SCAN does.", "The cells' own indices are 4.205, 4.291.", "These cells' mean spectrum absorbs at the index's wavelength (α is about 200,000 cm⁻¹), so that figure is the real part."]}, "run_times": ["melt and quenches on learned NEPs in LAMMPS, and an anneal on PET-MAD-S 1.6, 6 runs (100 atoms): 2,596 to 4,026 s each on 4 vCPUs (AMD EPYC).", "r²SCAN+rVV10 relaxation in VASP, 6 runs (100 atoms): 386 to 3,046 s each on 16 vCPUs (AMD EPYC, Intel Xeon).", "r²SCAN response to a field in VASP, 4 runs (100 atoms): 1,372 to 2,718 s each on 16 vCPUs (AMD EPYC).", "r²SCAN+rVV10 force constants in VASP, 4 runs (100 atoms): 910 to 1,575 s each on 16 vCPUs (AMD EPYC).", "r²SCAN+rVV10 elastic constants in VASP, 6 runs (100 atoms): 1,148 to 1,793 s each on 16 vCPUs (AMD EPYC, Intel Xeon).", "HSE06 levels in VASP, 4 runs (100 atoms): 149 to 424 s each on 16 vCPUs (AMD EPYC).", "r²SCAN optical spectrum in VASP, 4 runs (100 atoms): 818 to 1,618 s each on 16 vCPUs (AMD EPYC, Intel Xeon)."]}